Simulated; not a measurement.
{"formula": "Ba4Al3Ge", "space_group": "Pmm2", "property": "Bader charges", "method": {"name": "r²SCAN, with Bader's analysis of the density", "program": "our DFT code", "known_error": "In our tests on over 100 crystals, our DFT code's and VASP's mean charges of an element differed by 0.01 e in the median, and by about 0.3 e at most, in perchlorates, where our DFT code's match a calculation with all the electrons."}, "notes": ["Sites are numbered by element in the order of the structure's list, and are given only where an element's atoms differ by 0.05 e or more.", "A Bader charge is not an oxidation state: in a salt it's usually smaller, and in an alloy it also counts how the atoms share the space.", "Our own script averages the atoms' charges, and gives any maximum of the density on a bond between two like atoms of a non-metal or metalloid to those atoms.", "Electrons between the atoms, as in an electride, count as an atom's unless the density has a maximum there."], "caution": "The crystal's structure or ground state is in some doubt; see the notes after the results.", "structure": {"cell": {"a": 4.528, "b": 5.033, "c": 12.971}, "sites": [["Ba", "1a", 0, 0, 0], ["Ba", "1b", 0, 0.5, 0.4925], ["Ba", "1c", 0.5, 0, 0.2681], ["Ba", "1d", 0.5, 0.5, 0.7895], ["Al", "1a", 0, 0, 0.6967], ["Al", "1b", 0, 0.5, 0.1889], ["Al", "1c", 0.5, 0, 0.5849], ["Ge", "1d", 0.5, 0.5, 0.0736]], "relaxed_in": "r²SCAN", "starting_structure": "a calculated one from the Alexandria database"}, "values": {"mean_charges_e": {"Ba": 1.11, "Al": -0.83, "Ge": -1.96}, "charges_of_unlike_sites_e": {"Ba1": 1.14, "Ba2": 1.11, "Ba3": 1.09, "Ba4": 1.12, "Al1": -1.09, "Al2": -0.32, "Al3": -1.08}, "mean_basin_volumes_Å3": {"Ba": 34.1, "Al": 38.7, "Ge": 43.1}}, "ground_state": {"method": "r²SCAN", "program": "our DFT code", "energy_above_hull_meV_per_atom": 79, "magnetic_order": "antiferromagnetic"}, "notes_on_the_results": {"notes": ["The remaining notes are on the crystal's structure and ground state.", "Only some starts reach its moments, and DFT often gives such a metal moments that the real one lacks, so this one's may not be real."]}, "run_times": {"this_property": ["Our DFT code, r²SCAN single point with Bader charges (16 atoms, 144 k-points, spin-polarised): 2.6 min on 16 vCPUs (AMD EPYC)."]}}